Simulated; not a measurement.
{"formula": "RbYS4", "space_group": "P4/nbm", "property": "band gap under pressure", "method": {"name": "r²SCAN, from cells of slightly less and more volume with the shape and atoms relaxed, at 0 K", "program": "dft", "known_error": "In our tests of r²SCAN on nine mostly stiff crystals without moments, the gap's dE/d ln V was on average 1.0 eV from the measured one and its dE/dP 7 meV per GPa, though a soft crystal's error per GPa can be many times that."}, "notes": ["The remaining notes are on the crystal's structure and ground state.", "The gap in r²SCAN is typically 20 to 30% too narrow, by our tests."], "caution": "Some of these results are doubtful; see the notes after them.", "values": {"gap_slope_with_pressure_meV_per_GPa": -9.1, "gap_slope_with_log_volume_eV": 0.4, "least_direct_gap_slope_with_log_volume_eV": 1.03, "hydrostatic_bulk_modulus_GPa": 43.6}, "structure": {"origin_choice": 2, "cell": {"a": 5.955, "c": 8.25}, "sites": [["Rb", "2a", 0.25, 0.25, 0], ["Y", "2b", 0.25, 0.25, 0.5], ["S", "8m", 0.125, 0.875, 0.3035]], "relaxed_in": "r²SCAN", "starting_structure": "a calculated one, made by putting other elements into a structure from the Materials Project or the Crystallography Open Database and relaxing it with the learned potential PET-OMat"}, "ground_state": {"method": "r²SCAN", "program": "dft", "energy_above_hull_meV_per_atom": 12, "band_gap_eV": 1.39, "magnetic_order": "none"}, "notes_on_the_results": {"notes": ["With 2% less and more volume (steps of 0.02 in ln V), and the shape and atoms relaxed, the pressure changes by +0.91 and −0.83 GPa, which is a bulk modulus of 43.6 GPa. Each 1% of volume changes a by 0.25% and c by 0.50%.", "The r²SCAN gap changes by −8 meV when squeezed and by +8 meV when stretched, so dE/d ln V is 0.40 eV and dE/dP is −9.1 meV per GPa.", "The least direct gap changes by −23 meV when squeezed and by +18 meV when stretched, so its dE/d ln V is 1.03 eV and its dE/dP is −23.6 meV per GPa.", "A slope of under 1 eV in the volume is within the method's error, so even its sign is unsure."]}, "run_times": {"this_property": ["r²SCAN relaxation in a fixed cell, 5 runs (12 atoms, 150 k-points): from 4 s (1 step) to 11 s (4 steps) on 16 vCPUs (Intel Xeon), summing to 37 s.", "r²SCAN single point with band energies, 3 runs (12 atoms, 36 k-points, bands at 17 k-points): 10 to 12 s each on 4 vCPUs (Intel Xeon), summing to 34 s.", "Together these used 12 vCPU-minutes."]}}